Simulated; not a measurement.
{"property": "XPS core-level shifts at a defect", "host": "β-Si₃N₄", "formula": "Si3N4", "space_group": "P6_3/m", "defect": "B on a site of Si next to C on a site of N", "symbol": "B_Si–C_N(0)", "charge": 0, "series": ["Core-level shifts of B in β-Si₃N₄", "Core-level shifts of C in β-Si₃N₄", "Core-level shifts of the host's atoms around a guest on a site of Si next to C on a site of N in β-Si₃N₄"], "method": "Every value is calculated by DFT, and not measured, in the plane-wave PAW program VASP 6.6.1. The cell has 168 sites, on a lattice from r²SCAN in our DFT code, with one mean-value k-point, a cutoff of 410 eV and the PAW files B_GW, C, N and Si_GW. The start is the lowest state of this charge in an earlier search of many sites, shapes and spins, in r²SCAN and HSE06. Its relaxation is in the meta-GGA r²SCAN, as a closed shell. That state's bonds, charges and core levels are used to choose at most three atoms, within 5.5 Å of the defect. On that structure, r²SCAN, the screened hybrid HSE06 and the GGA PBEsol give each one's binding energy as the difference of two total energies (ΔSCF), without and with a whole core hole. Its electron leaves the cell, the valence electrons relax, and the atoms and the other core electrons are held. The hole has no spin, and there is no spin–orbit coupling. Such an energy holds a constant of the PAW file, so only its shift is given, from a reference in the same supercell. Our own code aligns each cell with the perfect one by its far atoms' core levels, and takes out the potential of a charged defect's images, as Kumagai and Oba's point charges (Phys. Rev. B 89, 195205) in the crystal's calculated static permittivity. Bader charges are from critic2, with the smooth valence density summed in the whole density's basins, so they can differ from all-electron ones. The warm-ups start from neutral atoms' density, which in a charged cell draws a harmless warning from VASP's mixer (BRMIX).", "definitions": "A positive shift is to a higher binding energy. It's that between two peaks of one sample, with one Fermi level, in the limit of few defects. A defect that moves the Fermi level also moves all the peaks together, which isn't counted. A charged defect's own potential is counted, with no screening by free carriers or by a nearby defect of the other sign. The initial-state part is from the Kohn–Sham core level in the ground state, and the screening part is the rest, which is negative where the electrons screen the hole better than at the reference. The final state is the one that an SCF with a closed shell reached, and there are no satellites, widths or intensities. Few atoms lie beside a dilute defect, so a shift doesn't show that its peak could be seen. A small v is a vacancy.", "lab_check": "This method missed its lab check, whose mark was a mean miss of 25%. On 36 shifts of a host's atom with one or two known bonds changed, r²SCAN's mean miss was 0.63 eV, or 56% of the measured shifts' mean size (59% in HSE06 and 52% in PBEsol). Of the 34 that were measured at 0.3 eV or more, it gave 33 the right sign and 1 almost no shift, but it gave the smaller shift of Si–H in silicon the wrong sign. All are lines of O, C, Si, Ge or As, so no metal's line was checked, and none was measured at a lone defect in a bulk crystal. They are of the same bond at a surface, at an interface or in a film, where its strain, screening and charge differ. Our shift was too large in 13 of the 14 where our defect was charged (mostly O–H), and too small in 15 of the 22 where it was neutral. On 6 shifts between two forms of a guest, mostly in heavily doped or implanted samples, r²SCAN's mean miss was 2.55 eV (89%), with every sign right. Most of that miss is from two shifts in SiO₂ between forms of opposite charge, which it made about 2.5 times too large.", "known_error": "In our tests in r²SCAN, a cell about twice as large moved 35 shifts at 16 charged defects by a mean 0.02 eV (1.5% of their mean size) and at most 0.08, and 12 shifts at 6 neutral ones by a mean 0.04 eV (6%) and at most 0.15, at a deep defect in silicon. A cutoff of 600 eV with harder PAW files for the light elements moved 20 shifts by a mean 0.01 eV (0.7%). Like atoms' core levels in the perfect cells differ by up to 0.04 eV, and mostly by under 0.01, so a shift of under 0.1 eV means little. Searching 61 defects again, with three times the random moves, found a lower state at 7 of their 183 stable charges (4%).", "notes": ["In our test on one pair of gas molecules, the frozen core of this PAW file for B made the B 1s shift 7% larger than all-electron ΔSCF's in PySCF.", "In our tests on a few gas molecules, the frozen core of this PAW file for Si made Si 2p shifts about 10% larger than all-electron ΔSCF's in PySCF with bonds to F or Cl, and about 20% with bonds to O."], "lines": [{"line": "B 1s", "atom": "B1", "which": "the defect's own B", "neighbours_in_r²SCAN": "3 N at 1.58 to 1.63 Å and 1 C at 1.75 Å", "Bader_charge_in_r²SCAN_e": 2.14, "against": "the line of B_Si(-1) in the same crystal", "shift_eV": {"r²SCAN": -0.04, "HSE06": -0.03, "PBEsol": -0.02}, "agreement_between_methods": "The three methods agree that it's within 0.1 eV of zero. They span 0.02 eV.", "parts_in_r²SCAN_eV": {"initial_state": 0.12, "screening": -0.16}, "alignment_and_images_included_in_r²SCAN_eV": 0.44, "reference_sites_in_r²SCAN": [{"neighbours": "4 N at 1.60 to 1.62 Å", "Bader_charge_e": 2.23}]}, {"line": "C 1s", "atom": "C2", "which": "the defect's own C", "neighbours_in_r²SCAN": "1 B at 1.75 Å, 1 N at 1.87 Å and 2 Si at 1.89 Å", "Bader_charge_in_r²SCAN_e": -1.66, "against": "the line of C_Si(0) in the same crystal", "shift_eV": {"r²SCAN": -5.18, "HSE06": -5.1, "PBEsol": -4.93}, "agreement_between_methods": "The three methods agree on the sign. They span 0.25 eV, or 5% of their mean size.", "parts_in_r²SCAN_eV": {"initial_state": -4.74, "screening": -0.44}, "alignment_and_images_included_in_r²SCAN_eV": 0.01, "reference_sites_in_r²SCAN": [{"neighbours": "4 N at 1.52 to 1.54 Å", "Bader_charge_e": 1.2}]}, {"line": "Si 2p", "atom": "Si8", "which": "the Si whose bonds the defect changes most, or one of several such, which is on or near a site of its own, 1.9 Å from the nearest part of the defect", "neighbours_in_r²SCAN": "3 N at 1.72 to 1.74 Å and 1 C at 1.89 Å", "Bader_charge_in_r²SCAN_e": 3.0, "against": "the line of Si in the perfect crystal", "shift_eV": {"r²SCAN": -0.34, "HSE06": -0.31, "PBEsol": -0.31}, "agreement_between_methods": "The three methods agree on the sign. They span 0.03 eV, or 9% of their mean size.", "parts_in_r²SCAN_eV": {"initial_state": -0.21, "screening": -0.13}, "alignment_and_images_included_in_r²SCAN_eV": -0.07, "reference_sites_in_r²SCAN": [{"neighbours": "4 N at 1.73 to 1.74 Å", "Bader_charge_e": 3.08}]}], "structure_in_r²SCAN": {"shape": "One B lies on a 4-fold site of Si, with 3 N at 1.58 to 1.63 Å and 1 C at 1.75 Å. One C lies 0.50 Å from a 3-fold site of N, with 1 B at 1.75 Å, 1 N at 1.87 Å and 2 Si at 1.89 Å. Those two atoms are 1.74 Å apart. The site of N that holds C is of kind 2 of 2, which has 3 Si at 1.73 Å in the perfect crystal.", "largest_force_eV_per_Å": 0.02, "triplet_above_the_closed_shell_at_this_structure_and_k_point_eV": 3.23, "nearest_and_most_shifted_atoms": {"columns": "atom, x, y and z (Å from the defect's middle), Bader charge (e), and initial-state shift (eV; B 1s, C 1s, N 1s and Si 2p) from its own site in the perfect crystal, or for one of the defect's own atoms from its reference", "rows": ["B1 0.776 0.350 -0.194 +2.14 +0.12", "C2 -0.775 -0.350 0.194 -1.66 -4.74", "N3 1.623 -0.051 1.072 -2.26 -0.52", "N4 0.550 1.945 -0.277 -2.26 -0.54", "N5 1.456 -0.144 -1.588 -2.24 -0.31", "N6 -0.880 -0.386 2.065 -1.94 +2.42", "Si7 -2.296 0.686 -0.246 +3.00 -0.17", "Si8 -1.062 -2.169 -0.242 +3.00 -0.21", "Si9 0.780 0.333 2.487 +3.06 +0.16", "N10 -2.422 1.676 1.162 -2.31 -0.12", "N11 -1.915 -2.727 1.157 -2.31 -0.08", "Si12 0.695 0.284 -3.082 +3.08 -0.16", "N13 0.494 -2.901 -0.294 -2.32 -0.22", "Si14 0.494 2.940 1.125 +3.08 -0.26", "N15 -3.687 -0.368 -0.297 -2.31 -0.01", "Si16 3.130 -0.845 1.134 +3.09 -0.33", "Si17 -1.098 -2.175 2.544 +3.06 +0.48", "Si18 -2.328 0.687 2.542 +3.06 +0.48", "N19 -2.278 1.575 4.025 -2.31 +0.34", "N20 -1.902 -2.578 4.026 -2.31 +0.35"]}, "references": {"B_Si(-1)": "One B lies on a 4-fold site of Si, with 4 N at 1.60 to 1.62 Å.", "C_Si(0)": "One C lies on a 4-fold site of Si, with 4 N at 1.52 to 1.54 Å."}, "primitive_cell_Å": ["0.0000 0.0000 -2.9061", "3.8027 -6.5865 0.0000", "-7.6055 0.0000 0.0000"], "supercell_matrix": [[0, 2, 1], [0, 1, -1], [-4, -1, 0]], "nearest_image_Å": 13.2}, "run_times": ["r²SCAN relaxation in VASP, with core levels and a triplet's single point, 2 runs (168 atoms): 603 to 910 s each on 16 vCPUs (AMD EPYC).", "r²SCAN relaxation of the perfect cell in VASP, with core levels and Bader charges (168 atoms): 447 s on 16 vCPUs (AMD EPYC).", "r²SCAN relaxation in VASP, with core levels, a triplet's single point and Bader charges (168 atoms): 821 s on 16 vCPUs (AMD EPYC).", "r²SCAN single point in VASP, and its Bader charges in critic2, 4 runs (168 atoms): 226 to 461 s each on 16 vCPUs (AMD EPYC).", "r²SCAN single points without a core hole and with each, in VASP, from a semilocal warm-up, 5 runs (168 atoms): 382 to 740 s each on 16 vCPUs (AMD EPYC, Intel Xeon).", "HSE06 single point without a core hole, in VASP, from a semilocal warm-up, 4 runs (168 atoms): 684 to 839 s each on 16 vCPUs (AMD EPYC, Intel Xeon).", "HSE06 single point with a core hole, in VASP, from a semilocal warm-up, 8 runs (168 atoms): 717 to 1,046 s each on 16 vCPUs (AMD EPYC, Intel Xeon).", "PBEsol single points without a core hole and with each, in VASP, from a semilocal warm-up, 5 runs (168 atoms): 148 to 328 s each on 16 vCPUs (AMD EPYC, Intel Xeon).", "PBEsol single point without a core hole, in VASP, from a semilocal warm-up (168 atoms): 168 s on 16 vCPUs (AMD EPYC)."]}